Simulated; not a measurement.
{"subject": "Segregation of Cl in place of Si to the (110) twin boundary of NiSi (MnP type)", "series": ["Guests in place of Si at the (110) twin boundary of NiSi (MnP type), in which the guest changes", "Cl in place of Si at the grain boundaries of NiSi (MnP type), in which the boundary changes"], "method": "Plane-wave PAW r²SCAN, at a cutoff of 480 eV, with no spin–orbit coupling, zero-point energy or entropy. The periodic cell has 144 sites and one guest for every 0.68 nm² of the boundary, 8.3 Å from its images. Its size is fixed, and its second boundary, whose atoms are held, is 12.5 Å away. The learned potential PET-MAD proposed forms at the boundary from 42 starts. r²SCAN relaxed 5 of those forms, mostly the likeliest to be lowest. The perfect crystal, in a cell of 96 sites, was searched likewise. Throughout, the perfect crystal included, the guest replaces one Si atom. It may prefer another sort of site, which isn't compared here. A guest beside a vacancy wasn't tried, and a large one may lie lower there. Relaxations ran to 0.015 eV/Å, looser than the program's default, on 6 k-points with a Gaussian smearing of 0.25 eV. Each energy is a single point on 36 k-points, at a smearing of 0.15 eV, with a search for lower electronic states, extrapolated to no smearing. In those the program solves a few k-points and interpolates to the rest, which isn't its default, and the search's trials take a coarser mesh. The other cells' meshes are about as dense. The other methods are such single points on r²SCAN's lowest structures, scaled to their own volume of NiSi: PBEsol (390 eV, lengths × 0.9978) and RPBE (390 eV, lengths × 1.0162). Neighbours are an element's atoms up to 1.25 times as far as its nearest. A segregation energy is a form's energy less that of the guest's lowest form in the perfect crystal, so a negative one means that the boundary binds it. Whether the guest would dissolve or precipitate isn't tested.", "known_errors": "In our tests on 6 cases in conducting compounds, twice the area moved the lowest segregation energy by 0.03 eV on average (3% of the mean size, and at most 0.05 eV), and the change in the work of separation by 0.02 eV on average (2% of the mean size, and at most 0.03 eV). Harder searches on other potentials found a form over 0.05 eV lower, in the bulk or at the boundary, in 1 of 20 random cases, and on the faces in 1 of 20. The wider cells were of NiAl, RuAl and TiN, the searches were in those, ZrN and TaN, and neither had a silicide or an antisite.", "lab_check": "Too few measurements could be compared to pass or fail our segregation energies in conducting compounds. Against the only one, a loosely measured free energy in NiAl, r²SCAN bound the guest too strongly, by 438% of the measured size.", "clean_boundary": {"method": "r²SCAN", "crystal": "MnP type", "disorientation_deg": 66.63, "energy_J_m2": 0.647, "excess_volume_A": -0.05, "work_of_separation_J_m2": 3.24, "roomiest_hole_radius_A": 1.94, "roomiest_hole_radius_in_the_bulk_A": 1.93, "repeat_in_coincidence_cells": 1, "found_by": "A search of 999 trials on interatomic potentials, ranked by the learned PET-MAD, varied the grains' slide, the boundary's number of atoms and its repeat, at the crystal's composition. r²SCAN relaxed the lowest candidates, and this is the lowest of those that ended soundly, or the simplest that ties with it."}, "in_the_perfect_crystal": [{"form": "in place of Si", "r²SCAN": {"site_without_the_guest": {"neighbours": "6 Ni at a mean 2.34 Å and 4 Si at a mean 2.91 Å", "Voronoi_volume_A3": 12.3}, "guest_to_neighbours_A": {"Ni": [2.22, 2.32, 2.32, 2.54, 2.55, 2.56], "Si": [2.92, 2.92, 2.98, 3.32, 3.32, 3.34, 3.34, 3.35, 3.36, 3.4, 3.58, 3.58]}, "guest_Voronoi_volume_A3": 13.7, "largest_move_of_the_host_A": 0.17, "guest_Bader_charge_e": -0.57}}], "at_the_boundary": [{"form": "in place of Si, 2.2 Å from the plane (the roomiest site)", "such_places_per_nm2": 5.88, "r²SCAN": {"site_without_the_guest": {"neighbours": "6 Ni at a mean 2.36 Å and 4 Si at a mean 2.88 Å", "Voronoi_volume_A3": 12.5}, "guest_to_neighbours_A": {"Ni": [2.25, 2.33, 2.45, 2.45, 2.54, 2.63], "Si": [2.83, 2.96, 3.07, 3.21, 3.31, 3.32, 3.33, 3.38, 3.41, 3.52]}, "guest_Voronoi_volume_A3": 14.0, "largest_move_of_the_host_A": 0.19, "guest_Bader_charge_e": -0.58, "segregation_energy_eV": -0.49}}, {"form": "in place of Si, 1.0 Å from the plane", "such_places_per_nm2": 5.88, "r²SCAN": {"site_without_the_guest": {"neighbours": "5 Ni at a mean 2.30 Å and 3 Si at a mean 2.55 Å", "Voronoi_volume_A3": 12.1}, "guest_to_neighbours_A": {"Ni": [2.27, 2.32, 2.35, 2.38, 2.45], "Si": [2.61, 2.72, 2.75, 3.24, 3.25]}, "guest_Voronoi_volume_A3": 13.2, "largest_move_of_the_host_A": 0.14, "guest_Bader_charge_e": -0.61, "segregation_energy_eV": -0.27}}, {"form": "in place of Si, 1.9 Å from the plane", "such_places_per_nm2": 5.88, "r²SCAN": {"site_without_the_guest": {"neighbours": "6 Ni at a mean 2.33 Å and 3 Si at a mean 2.80 Å", "Voronoi_volume_A3": 12.0}, "guest_to_neighbours_A": {"Ni": [2.24, 2.38, 2.39, 2.42, 2.48, 2.56], "Si": [2.85, 2.86, 3.08, 3.24, 3.31, 3.31, 3.35, 3.36, 3.36, 3.42]}, "guest_Voronoi_volume_A3": 13.6, "largest_move_of_the_host_A": 0.24, "guest_Bader_charge_e": -0.59, "segregation_energy_eV": -0.22}}, {"form": "in place of Si, 0.9 Å from the plane (the tightest site)", "such_places_per_nm2": 5.88, "r²SCAN": {"site_without_the_guest": {"neighbours": "7 Ni at a mean 2.44 Å and 3 Si at a mean 2.59 Å", "Voronoi_volume_A3": 11.8}, "guest_off_that_site_A": 0.67, "guest_to_neighbours_A": {"Ni": [2.2, 2.22, 2.22, 2.7], "Si": [2.79, 2.81, 2.95, 3.18, 3.21, 3.26, 3.28, 3.3, 3.36]}, "guest_Voronoi_volume_A3": 14.0, "largest_move_of_the_host_A": 0.5, "guest_Bader_charge_e": -0.56, "segregation_energy_eV": -0.16}}, {"form": "in place of Si, 3.3 Å from the plane", "such_places_per_nm2": 5.88, "r²SCAN": {"site_without_the_guest": {"neighbours": "6 Ni at a mean 2.34 Å and 4 Si at a mean 2.88 Å", "Voronoi_volume_A3": 12.2}, "guest_off_that_site_A": 0.35, "guest_to_neighbours_A": {"Ni": [2.21, 2.26, 2.3, 2.53, 2.54], "Si": [2.85, 2.9, 2.97, 3.29, 3.34, 3.34, 3.37, 3.39, 3.43, 3.44, 3.5, 3.5]}, "guest_Voronoi_volume_A3": 13.8, "largest_move_of_the_host_A": 0.27, "guest_Bader_charge_e": -0.56, "segregation_energy_eV": 0.16}}], "lowest_form": {"segregation_energy_eV": {"r²SCAN": -0.49, "PBEsol": -0.41, "RPBE": -0.42}, "agreement": "The methods agree on the sign. In r²SCAN, PBEsol and RPBE the boundary binds the guest. They span 0.08 eV, or 16% of the largest."}, "cohesion": {"method": "The cell is parted at a cut whose work is within 3% of the least that was found for the clean boundary, by 13 Å of vacuum, with a dipole correction, and relaxed. The change in the work of separation is the guest's energy on the faces less that in its lowest form at the boundary (Rice and Wang's measure), so a positive one strengthens it and a negative one embrittles it. This is ideal brittle parting, with no plasticity, and it matters only as far as the guest gathers there. r²SCAN relaxed 4 of the potential's forms on the faces.", "lab_check": "Too few measurements could be compared to pass or fail our changes to cohesion in conducting compounds. r²SCAN had the right sign for 0 of 2 guests that mechanical tests find to strengthen NiAl's boundaries, or for 2 of 2 with the guest left where the cut finds it. No other compound was checked.", "doubts": ["Some of these results are doubtful; see the notes after them."], "with_the_guest_in_its_lowest_form_on_or_just_under_either_face": {"form": "in place of Si, 0.8 Å beyond the outermost plane of a face that ends in Ni and Si", "r²SCAN": {"site_without_the_guest": {"neighbours": "3 Ni at a mean 2.29 Å and 3 Si at a mean 2.67 Å"}, "guest_off_that_site_A": 1.17, "guest_to_neighbours_A": {"Si": [2.36], "Ni": [2.41, 2.42]}, "largest_move_of_the_host_A": 0.24, "guest_Bader_charge_e": -0.64, "change_in_work_function_eV": 0.05, "segregation_energy_eV": -4.23}, "change_in_work_of_separation_eV_per_guest": {"r²SCAN": -3.75, "PBEsol": -3.68, "RPBE": -3.65}, "at_this_coverage": {"r²SCAN": {"J_m2": -0.88, "percent_of_the_clean_work": -27.3}}, "agreement": "The methods agree on the sign. In r²SCAN, PBEsol and RPBE it lowers the work of separation of the boundary. They span 0.10 eV, or 3% of the largest."}, "with_the_guest_left_where_that_cut_finds_it": {"form": "0.6 Å beyond the outermost plane of a face that ends in Ni and Si, with one Si site left empty 1.8 Å away", "r²SCAN": {"site_without_the_guest": {"neighbours": "5 Ni at a mean 2.28 Å and 2 Si at a mean 2.59 Å"}, "guest_off_that_site_A": 1.8, "guest_to_neighbours_A": {"Ni": [2.26, 2.37], "Si": [2.88, 3.54]}, "largest_move_of_the_host_A": 0.49, "guest_Bader_charge_e": -0.58, "change_in_work_function_eV": 0.06, "segregation_energy_eV": -3.44}, "change_in_work_of_separation_eV_per_guest": {"r²SCAN": -2.96, "PBEsol": -2.87, "RPBE": -2.89}, "at_this_coverage": {"r²SCAN": {"J_m2": -0.7, "percent_of_the_clean_work": -21.5}}, "agreement": "The methods agree on the sign. In r²SCAN, PBEsol and RPBE it lowers the work of this parting, which isn't the easiest. They span 0.09 eV, or 3% of the largest."}, "notes_on_the_results": {"doubts": ["So its faces are metastable, and the value of a guest that disturbs them is unsure by up to about 0.3 eV."]}}, "structure": {"about": "The lowest form at the boundary, relaxed in r²SCAN, in Å, from the guest outwards. The boundary is normal to z.", "cell": [[5.569, 6.108, 0.0], [-5.569, 6.108, 0.0], [0.0, 0.0, 25.082]], "atoms": "Cl 0.00 0.00 0.00; Ni 1.59 1.42 0.73; Ni -0.68 0.53 2.17; Ni -1.25 -1.97 0.73; Ni 2.19 -0.83 -0.72; Ni -0.66 2.29 -0.89; Ni -1.31 0.03 -2.28; Si 1.00 -2.65 0.07; Si 0.94 -0.69 -2.72; Si -1.97 2.10 1.06; Si -2.75 -0.39 1.62; Si -1.88 -2.19 -1.63; Si 0.85 -0.94 3.07; Si 2.86 -0.31 1.67; Si 2.78 1.45 -1.24; Si -2.82 1.44 -1.26; Si -0.01 1.74 -3.06; Ni -3.36 -0.78 -0.71; Si 0.03 2.75 2.45; Si 0.92 3.63 0.11; Ni 2.15 -2.51 2.02; Ni 1.52 1.23 3.38; Ni 1.50 -2.91 -2.15; Ni -1.31 -1.67 3.38; Ni -0.59 -3.92 -0.86; Ni 1.50 3.17 -2.13; Si 0.03 -3.36 2.46; Ni -0.61 -2.09 -3.58; Ni 2.21 1.04 -3.53; Si 3.67 2.06 1.07; Ni -4.09 1.31 0.73; Si -1.91 0.59 4.02; Ni -1.24 4.26 0.76; Ni 2.16 3.55 2.07; Si -1.87 3.98 -1.62; Ni 4.31 0.07 -2.18; Si -1.87 -0.35 -4.46; Ni -3.40 1.06 -3.54; Ni 1.52 -1.08 -4.97; Si -0.01 -4.34 -3.09; Ni -0.59 2.30 4.79; Si -4.64 -0.67 -2.64; Ni -0.59 4.02 -3.56; Ni 4.98 0.51 2.08; Ni -4.06 1.23 3.38; Si 3.69 0.59 3.99; Ni 2.19 -0.84 4.94; Ni -1.27 1.90 -4.98; Si -0.03 -1.59 5.34; Si 0.92 1.18 -5.42; Si 2.78 -2.79 -4.06; Si -2.81 -2.80 -4.05; Ni -1.31 4.44 3.38; Si 3.73 -0.36 -4.44; Si 0.91 0.89 5.69; Si 2.76 2.97 4.29; Si -2.83 2.99 4.28; Si -0.04 6.00 -0.21; Si 0.85 5.14 3.03; Ni -3.39 -0.85 4.93; Ni -0.58 -3.81 4.79; Ni -1.28 0.13 6.22; Si 0.01 -2.50 -5.88; Ni -0.59 -0.25 -6.36; Ni -4.06 -1.08 -4.94; Ni -1.28 -4.19 -5.00; Si 0.01 3.60 -5.86; Si -0.03 4.52 5.33; Ni 1.51 -3.00 6.25; Ni 1.51 3.11 6.25; Ni 2.19 2.88 -6.31; Si -1.87 2.39 6.70; Si 0.91 -4.93 -5.44; Si -4.66 0.89 5.69; Ni 2.20 -3.23 -6.32; Si -2.79 -1.01 -6.89; Si 2.80 -1.01 -6.90; Ni 4.29 0.14 6.22; Si -1.84 1.47 -7.24; Si 2.78 -1.29 7.15; Si -2.79 -1.29 7.15; Ni 1.52 0.72 -7.64; Ni -0.59 -2.02 7.59; Si -1.88 -3.72 6.70; Ni 2.19 0.97 7.63; Ni 4.98 -0.25 -6.36; Si -0.01 0.25 8.12; Ni -1.28 -2.41 -7.78; Si 3.73 1.47 -7.24; Ni -3.38 0.97 7.63; Si 0.02 -0.71 -8.58; Ni -0.59 4.09 7.58; Ni -4.05 0.73 -7.65; Ni -1.27 3.69 -7.79; Si 0.96 3.01 -8.27; Si 0.96 -3.09 -8.28; Si 0.93 2.69 8.51; Si 0.93 -3.42 8.51; Ni 1.51 -1.15 9.05; Ni -1.27 1.97 9.00; Ni -0.54 1.55 -9.18; Ni 2.18 -1.34 -9.21; Si -1.86 -1.88 9.49; Ni -3.39 -1.35 -9.21; Si -2.69 0.83 -9.54; Ni -4.06 -1.15 9.05; Ni -1.27 -4.14 9.00; Si 2.87 0.83 -9.54; Si -0.01 -5.86 8.12; Si 0.02 5.40 -8.58; Ni -0.54 -4.56 -9.18; Si -2.77 0.55 9.93; Si 2.79 0.55 9.93; Si 3.71 -1.88 9.49; Ni -0.59 -0.18 10.38; Ni -1.24 -0.64 -10.50; Si -1.89 -2.86 -10.10; Si -1.89 3.24 -10.10; Ni 1.54 2.41 -10.52; Si 0.89 0.19 -10.92; Ni 2.20 2.80 10.41; Si 0.00 2.05 10.94; Ni 2.20 -3.30 10.41; Ni 1.54 -3.70 -10.52; Ni 4.33 -0.64 -10.50; Si 0.95 -1.59 11.30; Ni 4.98 -0.18 10.38; Si 0.00 -4.06 10.94; Si 0.09 -2.22 -11.48; Si -4.68 0.19 -10.92; Ni -0.60 1.71 -11.82; Ni 1.50 0.64 11.84; Ni -1.26 -2.33 11.71; Si 0.09 3.89 -11.48; Ni 2.24 -1.50 -11.85; Si 0.94 4.52 11.30; Ni -1.26 3.78 11.71; Ni -3.33 -1.50 -11.85; Si -1.83 -0.04 12.34; Ni -4.07 0.64 11.84; Ni -0.60 -4.40 -11.82; Si 3.74 -0.04 12.34; Si -2.77 2.35 -12.44; Si 2.80 2.35 -12.44"}, "run_times": ["relaxations with the learned potential PET-MAD, which propose the guest's sites, 3 runs (96 to 144 atoms): 63 to 452 s each on 16 vCPUs (AMD EPYC).", "r²SCAN relaxation, 18 runs (96 to 144 atoms): 98 to 1,724 s each on 8 vCPUs (AMD EPYC).", "r²SCAN single point, with a search for lower electronic states, in the DFT code, 2 runs (96 atoms): 336 to 565 s each on 8 vCPUs (AMD EPYC).", "PBEsol stresses of the perfect crystal, for its lattice, in the DFT code (8 atoms): 54 s on 16 vCPUs (AMD EPYC).", "PBEsol single point, with a search for lower electronic states, in the DFT code, 2 runs (96 atoms): 232 to 244 s each on 8 vCPUs (AMD EPYC).", "RPBE stresses of the perfect crystal, for its lattice, in the DFT code (8 atoms): 49 s on 16 vCPUs (AMD EPYC).", "RPBE single point, with a search for lower electronic states, in the DFT code, 2 runs (96 atoms): 263 to 288 s each on 8 vCPUs (AMD EPYC).", "r²SCAN single point, with a search for lower electronic states, in the DFT code, 6 runs (144 atoms): 34 to 62 s each on one H200.", "r²SCAN single point, with a search for lower electronic states, in the DFT code, 2 runs (144 atoms): 39 to 42 s each on one H100.", "PBEsol single point, with a search for lower electronic states, in the DFT code, 5 runs (144 atoms): 24 to 33 s each on one H200.", "RPBE single point, with a search for lower electronic states, in the DFT code, 4 runs (144 atoms): 20 to 28 s each on one H200.", "r²SCAN single point, with a search for lower electronic states, in the DFT code (144 atoms): 649 s on 16 vCPUs (AMD EPYC).", "RPBE single point, with a search for lower electronic states, in the DFT code (144 atoms): 32 s on one H100."]}